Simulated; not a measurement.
{"formula": "Sr4BiO7", "space_group": "P2_1", "property": "electric field gradients and quadrupole couplings", "method": {"name": "r²SCAN", "program": "dft", "known_error": "In our tests on 74 crystals, none a known magnet or with a U, 83 quadrupole couplings lay typically 10% from the measured ones, but small ones can be far off, and in four salts with nearly degenerate d orbitals Fe's Mössbauer splittings were mostly 1.6 to 3 times too large."}, "notes": ["The gradients are for atoms at rest. Vzz is the tensor's principal value of largest size. A coupling is the size of eQVzz/h, for the isotope's tabulated quadrupole moment Q (Stone, IAEA, INDC(NDS)-0833, 2021, and for Bi arXiv:2503.19488). A site's number counts its element's sites in the structure's order. The gradients are calculated with harder PAW data than usual, which can change the gradients at elements other than Bi by about a tenth.", "Spin–orbit coupling is left out, which can move the gradients at and beside Bi. In our tests it moved some heavy elements' by next to nothing, and Bi's in Bi₂Se₃ by over half.", "The gradients are those of the magnetic state, whose order, uneven filling of the orbitals or slight distortion can give a site a gradient or an asymmetry that the structure's symmetry forbids. Where it makes a site's atoms differ, the largest is given. An NQR line leaves out the hyperfine field of that order, which would split it.", "The remaining notes are on the crystal's structure and ground state.", "Where the moments lie on non-metals, the gap in r²SCAN can be far narrower than a hybrid functional's.", "r²SCAN can choose the wrong magnetic order, or give one to a crystal that really has none."], "caution": "Some of these results are doubtful; see the notes after them.", "values": {"sites": {"Sr1": {"Vzz_1e21_V_per_m2": 7.21, "asymmetry": 0.88, "isotope": "87Sr", "quadrupole_coupling_size_MHz": 53.2, "highest_NQR_line_MHz": 8.27}, "Sr2": {"Vzz_1e21_V_per_m2": -10.1, "asymmetry": 0.22, "isotope": "87Sr", "quadrupole_coupling_size_MHz": 74.6, "highest_NQR_line_MHz": 12.4}, "Sr3": {"Vzz_1e21_V_per_m2": -5.77, "asymmetry": 0.58, "isotope": "87Sr", "quadrupole_coupling_size_MHz": 42.5, "highest_NQR_line_MHz": 6.89}, "Sr4": {"Vzz_1e21_V_per_m2": 8.93, "asymmetry": 0.37, "isotope": "87Sr", "quadrupole_coupling_size_MHz": 65.8, "highest_NQR_line_MHz": 10.9}, "Bi": {"Vzz_1e21_V_per_m2": -12.6, "asymmetry": 0.75, "Vzz_axis": "towards a neighbouring O", "isotope": "209Bi", "quadrupole_coupling_size_MHz": 128, "highest_NQR_line_MHz": 20.4}, "O1": {"Vzz_1e21_V_per_m2": 8.31, "asymmetry": 0.16, "isotope": "17O", "quadrupole_coupling_size_MHz": 5.14, "highest_NQR_line_MHz": 1.53}, "O2": {"Vzz_1e21_V_per_m2": 7.75, "asymmetry": 0.1, "isotope": "17O", "quadrupole_coupling_size_MHz": 4.8, "highest_NQR_line_MHz": 1.44}, "O3": {"Vzz_1e21_V_per_m2": 8.71, "asymmetry": 0.07, "isotope": "17O", "quadrupole_coupling_size_MHz": 5.39, "highest_NQR_line_MHz": 1.62}, "O4": {"Vzz_1e21_V_per_m2": 9.38, "asymmetry": 0.27, "isotope": "17O", "quadrupole_coupling_size_MHz": 5.81, "highest_NQR_line_MHz": 1.72}, "O5": {"Vzz_1e21_V_per_m2": 23.7, "asymmetry": 0.07, "isotope": "17O", "quadrupole_coupling_size_MHz": 14.7, "highest_NQR_line_MHz": 4.39}, "O6": {"Vzz_1e21_V_per_m2": 8.01, "asymmetry": 0.13, "isotope": "17O", "quadrupole_coupling_size_MHz": 4.96, "highest_NQR_line_MHz": 1.48}, "O7": {"Vzz_1e21_V_per_m2": 6.6, "asymmetry": 0.47, "isotope": "17O", "quadrupole_coupling_size_MHz": 4.08, "highest_NQR_line_MHz": 1.18}}}, "structure": {"cell": {"a": 7.071, "b": 6.047, "c": 9.21, "beta": 99.97}, "sites": [["Sr", "2a", -0.0003, 0, 0.3805], ["Sr", "2a", 0.1154, 0.5428, 0.0794], ["Sr", "2a", 0.4023, 0.4968, 0.4404], ["Sr", "2a", 0.4898, 0.4914, 0.871], ["Bi", "2a", 0.2436, 0.003, 0.7525], ["O", "2a", 0.048, 0.4389, 0.3351], ["O", "2a", 0.166, 0.2999, 0.8628], ["O", "2a", 0.2151, 0.8383, 0.9449], ["O", "2a", 0.2645, 0.1896, 0.5664], ["O", "2a", 0.3187, 0.8845, 0.3212], ["O", "2a", 0.3231, 0.7135, 0.6492], ["O", "2a", 0.4617, 0.5513, 0.16]], "relaxed_in": "r²SCAN", "starting_structure": "a calculated one from the Alexandria database"}, "ground_state": {"method": "r²SCAN", "program": "dft", "energy_above_hull_meV_per_atom": 52, "magnetic_order": "ferromagnetic", "kind_of_order_is_decided_in_this_method": false}, "notes_on_the_results": {"notes": ["By Löwdin's projections, Bi's p orbital along the axis of Vzz holds 0.58 electrons, and the two across it 0.58 each on average. These counts move charge from anions to cations, so they compare only between sites with like neighbours, and to about 0.03 electron. In our tests an imbalance of under 0.2 electron followed the gradient poorly.", "Where the asymmetry is near 1, Vzz's sign and axis say little.", "The remaining notes are on the crystal's structure and ground state.", "The magnetic order is undecided, since the lowest states are too close to rank with confidence."]}, "run_times": {"this_property": ["r²SCAN single point with electric field gradients (24 atoms, 96 k-points, spin-polarised, 800 eV cutoff): 2.3 min on 16 vCPUs (AMD EPYC).", "r²SCAN single point (24 atoms, 96 k-points, spin-polarised): 79 s on 16 vCPUs (AMD EPYC).", "Together these used 58 vCPU-minutes."]}}